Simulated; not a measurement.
{"formula": "MgPdGa2", "space_group": "Cmcm", "property": "electric field gradients and quadrupole couplings", "method": {"name": "r²SCAN", "program": "our DFT code", "known_error": "In our tests on 74 crystals, 83 quadrupole couplings of various elements lay typically 10% from the measured ones, and within 25% four times in five, though small ones can be far off."}, "notes": ["The gradients are for atoms at rest. Vzz is the tensor's principal value of largest size. A coupling is the size of eQVzz/h, for the isotope's tabulated quadrupole moment Q (Stone, IAEA, INDC(NDS)-0833, 2021).", "The gradient at Pd is what is left of large parts that cancel. In our repeats of gradients over 0.3 × 10²¹ V/m² that passed our other checks, our DFT code's and VASP's sizes differed by over a quarter at 3 of 36 sites of Pd and 12 of 55 of Pt."], "caution": "Some of these results are doubtful; see the notes after them.", "values": {"sites": {"Mg": {"Vzz_1e21_V_per_m2": 1.93, "asymmetry": 0.94, "isotope": "25Mg", "quadrupole_coupling_size_MHz": 9.3, "highest_NQR_line_MHz": 2.48}, "Pd": {"Vzz_1e21_V_per_m2": 3.14, "asymmetry": 0.09, "isotope": "105Pd", "quadrupole_coupling_size_MHz": 50.1, "highest_NQR_line_MHz": 15.0}, "Ga": {"Vzz_1e21_V_per_m2": 3.31, "asymmetry": 0.42, "Vzz_axis": "at 79° to its shortest bond (to Pd)", "isotope": "69Ga", "quadrupole_coupling_size_MHz": 13.7, "highest_NQR_line_MHz": 7.05}}}, "structure": {"cell": {"a": 4.035, "b": 9.226, "c": 7.269}, "sites": [["Mg", "4c", 0, 0.0728, 0.25], ["Pd", "4c", 0, 0.7853, 0.25], ["Ga", "8f", 0, 0.3631, 0.0521]], "relaxed_in": "r²SCAN", "starting_structure": "a guess, made by putting other elements into a known structure and scaling its cell"}, "ground_state": {"method": "r²SCAN", "program": "our DFT code", "energy_above_hull_meV_per_atom": 0, "magnetic_order": "none"}, "notes_on_the_results": {"notes": ["By Löwdin's projections, Ga's p orbital along the axis of Vzz holds 0.77 electrons, and the two across it 0.86 each on average. These counts move charge from anions to cations, so they compare only between sites with like neighbours, and to about 0.03 electron. In our tests an imbalance of under 0.2 electron followed the gradient poorly.", "At Mg and Pd, a coarser mesh of k-points may change the gradient by up to a quarter, or by 0.04 × 10²¹ V/m² where it is small.", "Where the asymmetry is near 1, Vzz's sign and axis say little."]}, "run_times": {"this_property": ["Our DFT code, r²SCAN single point with electric field gradients, 2 runs (8 atoms): 12 s (1,512 k-points) and 20 s (2,880 k-points) on 16 vCPUs (AMD EPYC).", "Our DFT code, r²SCAN single point (8 atoms, 800 k-points): 33 s on 4 vCPUs (AMD EPYC).", "Together these used 11 vCPU-minutes."]}}